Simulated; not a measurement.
{"formula": "WFe3Ir4", "space_group": "C2/m", "property": "relaxed structure and formation energy", "method": {"name": "r²SCAN", "program": "dft", "known_error": "On magnetic metals in our tests, it missed measured formation enthalpies by 0.08 eV per atom and volumes by 2% on average. Its competing phases and elements may have used any of our builds. Put on one zero, their energies agreed within 0.13 meV per atom in nine of ten, but about one magnetic run in fifty ended in another state."}, "notes": ["A learned potential took the relaxation's first steps, and DFT finished it. No distortion of lower symmetry was looked for, except any that an order of spins or orbitals brings, so the crystal may be unstable against one.", "The values with spin–orbit coupling rest on a further run, with no atom moved and the spins started along c. All the others leave it out.", "The hull is built from a list of measured and predicted phases of these elements, in the same method. Most of those were relaxed by a learned potential and then loosely by DFT, which in a few left the potential's cell as it was.", "In our tests the cohesive energies of 22 transition metals missed by 0.4 eV per atom on average, and a compound carries its elements' errors in proportion.", "The states at the Fermi level are averaged over about 0.1 eV.", "A label such as Fe1 counts that element's sites, in the structure's order.", "The formation energy is relative to bcc W, ferromagnetic bcc Fe and fcc Ir.", "Our list of phases has no other structure of this formula, so none was compared.", "r²SCAN puts the magnetic metals Cr, Fe and Co too low in energy beside many of their compounds, so one that has been made can seem unstable, most of all where that element is among its competing phases. In our tests, the formation energies of CoSb, Co₂P, Zr₂Co, HfCo₂, FeGe, FeSi and Cr₃Si lay about 0.1 to 0.2 eV per atom above measured ones, but those of Pt's alloys with Cr or Fe (CrPt₃, FePt, FePt₃ and Fe₃Pt) lay about as far below.", "r²SCAN can give a metal moments that are too large, or that the real one lacks, and can choose the wrong order."], "structure": {"cell": {"a": 8.201, "b": 3.908, "c": 7.789, "beta": 118.42}, "sites": [["W", "2a", 0, 0, 0], ["Fe", "2c", 0, 0, 0.5], ["Fe", "4i", 0.4983, 0, 0.7494], ["Ir", "4i", 0.2486, 0, 0.8735], ["Ir", "4i", 0.2541, 0, 0.3769]], "relaxed_in": "r²SCAN", "before_relaxation": {"source": "a calculated one from the Alexandria database", "space_group": "C2/m", "cell": {"a": 8.384, "b": 3.841, "c": 7.671, "beta": 117.2}, "sites": [["W", "2a", 0, 0, 0], ["Fe", "2c", 0, 0, 0.5], ["Fe", "4i", 0.4992, 0, 0.7477], ["Ir", "4i", 0.2485, 0, 0.8711], ["Ir", "4i", 0.2525, 0, 0.3784]]}}, "values": {"formation_energy_eV_per_atom": -0.177, "energy_above_hull_meV_per_atom": 88, "cohesive_energy_eV_per_atom": 6.48, "band_gap_eV": 0.0, "states_at_fermi_level_per_eV_per_atom": 0.61, "unenhanced_sommerfeld_coefficient_mJ_per_K2_per_mol_of_atoms": 1.45, "density_g_per_cm3": 16.94, "volume_Å3_per_atom": 13.72, "magnetic_order": "ferrimagnetic", "kind_of_order_is_decided_in_this_method": true, "net_moment_μB_per_formula_unit": 3.12, "formation_energy_with_spin_orbit_eV_per_atom": -0.173, "band_gap_with_spin_orbit_eV": 0.0, "states_at_fermi_level_with_spin_orbit_per_eV_per_atom": 0.63, "dimensions_of_bonding": 3, "is_polar": false, "nearest_neighbours_Å": {"Fe–Ir": 2.63, "W–Ir": 2.65}, "neighbours": {"W": "8 Ir (2 at 2.65 and 6 at 2.67 Å) and 4 Fe at 2.76 Å [cuboctahedron]", "Fe1": "8 Ir (6 at 2.64 and 2 at 2.68 Å) and 4 Fe at 2.76 Å [cuboctahedron]", "Fe2": "8 Ir at 2.63 to 2.67 Å, 2 W at 2.76 Å and 2 Fe at 2.76 Å [cuboctahedron]", "Ir1": "5 Fe at 2.64 to 2.67 Å, 3 W (1 at 2.65 and 2 at 2.67 Å) and 4 Ir (2 at 2.75 and 2 at 2.77 Å) [cuboctahedron]", "Ir2": "7 Fe at 2.63 to 2.68 Å, 1 W at 2.67 Å and 4 Ir (2 at 2.75 and 2 at 2.76 Å) [cuboctahedron]"}, "shortest_distances_of_other_pairs_Å": {"W–W": 3.91}, "lowest_mixture_of_other_formulas": [{"formula": "Fe3Ir", "space_group": "P4/mmm", "share_of_atoms": 0.5, "formation_energy_eV_per_atom": -0.164, "structure_is_by_analogy": true}, {"formula": "WIr3", "space_group": "P6_3/mmc", "share_of_atoms": 0.5, "formation_energy_eV_per_atom": -0.367, "structure_is_from": "the Materials Project"}], "energy_above_that_mixture_meV_per_atom": 88}, "run_times": {"relaxation_and_ground_state": ["The learned potential PET-OMat, first guess at the structure, which DFT may not use (8 atoms): 10 s on 4 vCPUs (AMD EPYC).", "r²SCAN single point (8 atoms, 100 k-points, spin-polarised): 30 s on 4 vCPUs (AMD EPYC).", "r²SCAN relaxation, 4 runs (spin-polarised): from 19 s (8 atoms, 400 k-points, 6 steps) to 46 s (8 atoms, 980 k-points, 4 steps) on 16 vCPUs, summing to 2.2 min.", "r²SCAN single point (8 atoms, 400 k-points, light settings): 15 s on 4 vCPUs (AMD EPYC).", "r²SCAN single point, 20 runs (spin-polarised): from 8 s (8 atoms, 400 k-points, light settings) to 53 s (16 atoms, 490 k-points) on 16 vCPUs, summing to 6.5 min.", "r²SCAN single point with band energies (8 atoms, 980 k-points, bands at 548 k-points, spin-polarised): 35 s on 16 vCPUs (AMD EPYC).", "r²SCAN single point with density of states (8 atoms, 192 k-points, 1,536-point k-mesh for the density of states, spin-polarised): 24 s on 16 vCPUs (Intel Xeon).", "r²SCAN+SOC single point with density of states (8 atoms, 192 k-points, 1,536-point k-mesh for the density of states): 42 s on 16 vCPUs (AMD EPYC).", "Together these used 2.8 vCPU-hours."]}}